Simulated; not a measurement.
{"formula": "Ni5GeAs2", "space_group": "Immm", "property": "orbital make-up of the electronic states", "method": {"name": "r²SCAN, with Löwdin's projections of the states", "program": "our DFT code", "known_error": "In our tests on 61 crystals, our DFT code and VASP agreed within 0.05 eV on a centre and 1 point on a share nine times in ten, but another choice of orbitals often changes a share by 10 to 60% of itself, and typically moves a centre by 0.1 eV, or by 0.3 for an early metal's d and 0.7 for a metal's p."}, "notes": ["Our DFT code projects the states on free atoms' orbitals, made orthogonal by Löwdin's method, and our own script averages over energy, so counts and shares are approximate.", "A shell's centre is the mean energy of the middle 80% of its filled states, over all its element's atoms, and its marks are the means around their 10% and 90% points. Its count includes its share of the bonds, so a formally empty shell has one too.", "Energies are from the Fermi level, and states are counted down to −12 eV, or −17 for Ge 4s, Ge 4p, As 4s and As 4p. A shell may have gaps between its marks, so its centre is a mean and needn't be a level. Weight in a distant band can pull a mark far out, and the centre too.", "Densities of states are of both spins, and are converged to about 5%, except beside narrow peaks and in dips. Those at the Fermi level are averaged over about 0.1 eV, so beside a steep edge they take in its tail.", "The rest of the states lies in shells that aren't named, such as most elements' outer s, or in no orbital, as between the atoms. Most metals' empty p shells aren't projected on, so their neighbours' counts and shares take in part of that weight."], "structure": {"cell": {"a": 3.6, "b": 4.998, "c": 11.218}, "sites": [["Ni", "2a", 0, 0, 0], ["Ni", "8l", 0, 0.2502, 0.3841], ["Ge", "2d", 0.5, 0, 0.5], ["As", "4i", 0, 0, 0.2093]], "relaxed_in": "r²SCAN", "starting_structure": "a calculated one from the Alexandria database"}, "values": {"filled_shells": {"Ni 3d": {"electrons_per_atom": 8.9, "centre_eV": -2.21, "lower_mark_eV": -4.2, "upper_mark_eV": -0.8}, "Ge 4s": {"electrons_per_atom": 1.6, "centre_eV": -9.53, "lower_mark_eV": -10.9, "upper_mark_eV": -4.1}, "Ge 4p": {"electrons_per_atom": 3.0, "centre_eV": -4.38, "lower_mark_eV": -7.2, "upper_mark_eV": -1.6}, "As 4s": {"electrons_per_atom": 1.7, "centre_eV": -12.21, "lower_mark_eV": -13.9, "upper_mark_eV": -6.5}, "As 4p": {"electrons_per_atom": 3.7, "centre_eV": -4.9, "lower_mark_eV": -7.3, "upper_mark_eV": -1.7}}, "states_at_the_fermi_level_per_eV_per_atom": 0.63, "mean_states_per_eV_per_atom_in_ranges_from_the_fermi_level": {"−1.5 to 0 eV": 1.23, "−0.3 to 0 eV": 0.69, "0 to 0.3 eV": 0.61, "0 to 1.5 eV": 0.43}, "shares_at_the_fermi_level_percent": {"Ni 3d": 67, "As 4p": 15, "Ge 4p": 8, "As 4s": 3, "Ge 4s": 1, "the rest": 6}, "states_at_the_fermi_level_per_eV_per_atom_of_its_element": {"Ni 3d": 0.68, "Ge 4s": 0.043, "Ge 4p": 0.39, "As 4s": 0.082, "As 4p": 0.38}}, "ground_state": {"method": "r²SCAN", "program": "our DFT code", "energy_above_hull_meV_per_atom": 58, "magnetic_order": "none"}, "notes_on_the_results": {"notes": ["Within 1.5 eV of the Fermi level the density of states, per eV and atom and averaged over about 0.1 eV, is highest (2.71) at −1.20 eV. It stays above half of that from −2.18 to −1.02 eV, which reaches beyond those 1.5 eV. Within 1.5 eV of the Fermi level it is lowest (0.32) at the upper end of that range."]}, "run_times": {"this_property": ["Our DFT code, r²SCAN single point with density of states (8 atoms, 10×10×10 k-mesh, 19×19×19 k-mesh for the density of states): 46 s on 16 vCPUs (AMD EPYC)."]}}